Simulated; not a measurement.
{"formula": "Cs2MgSn3Se8", "space_group": "P2_12_12_1", "property": "relaxed structure and ground state", "method": {"name": "vdW-DF2", "program": "VASP 6.6.1", "in_general": "The crystal is relaxed with density functional theory in VASP, a plane-wave PAW code, using vdW-DF2, a nonlocal van der Waals functional, with spin. DFT starts from a learned potential's guess (PET-MAD or PET-OMat) where that lies near the starting structure, and from the starting structure too where the guess goes far. A few collinear magnetic orders are tried wherever a moment survives, and the relaxation keeps the starting symmetry unless such an order lowers it. All this is at 0 K, for perfectly ordered crystals, without zero-point energy, spin–orbit coupling or a Hubbard U. VASP gives the energies, forces and stresses, and our own optimiser moves the atoms and the cell, with the stress corrected for the finite cutoff."}, "values": {"volume_Å3_per_atom": 37.33, "density_g_per_cm3": 4.06, "formation_energy_eV_per_atom": -0.777, "band_gap_eV": 0.83, "least_direct_gap_eV": 0.83, "magnetic_order": "none"}, "structure": {"cell": {"a": 8.161, "b": 13.253, "c": 19.326}, "sites": [["Cs", "4a", 0.224, 0.1841, 0.1573], ["Cs", "4a", 0.2411, 0.8707, 0.0515], ["Mg", "4a", 0.0158, 1.002, 0.344], ["Sn", "4a", 0.005, 0.4822, 0.6488], ["Sn", "4a", 0.2187, 0.4283, 0.9841], ["Sn", "4a", 0.2487, 0.4438, 0.3214], ["Se", "4a", 0.0092, 0.111, 0.9598], ["Se", "4a", 0.0106, 0.1185, 0.7474], ["Se", "4a", 0.0328, 0.8951, 0.2283], ["Se", "4a", 0.0373, 0.8732, 0.4482], ["Se", "4a", 0.2334, 0.627, 0.1561], ["Se", "4a", 0.2219, 0.6251, 0.9512], ["Se", "4a", 0.248, 0.8647, 0.8511], ["Se", "4a", 0.2768, 0.64, 0.3543]], "relaxed_in": "vdW-DF2", "starting_structure": "a measured one from the Crystallography Open Database", "before_relaxation": {"space_group": "P2_12_12_1", "cell": {"a": 7.905, "b": 12.766, "c": 18.474}, "sites": [["Cs", "4a", 0.2457, 0.1827, 0.1551], ["Cs", "4a", 0.2492, 0.8699, 0.0535], ["Mg", "4a", 0.0204, 0.9972, 0.3473], ["Sn", "4a", 0.0065, 0.482, 0.6519], ["Sn", "4a", 0.2327, 0.4298, 0.9848], ["Sn", "4a", 0.2371, 0.4483, 0.3198], ["Se", "4a", 0.0085, 0.1151, 0.9523], ["Se", "4a", 0.0126, 0.1069, 0.7389], ["Se", "4a", 0.027, 0.8819, 0.2333], ["Se", "4a", 0.0344, 0.8746, 0.458], ["Se", "4a", 0.2313, 0.6232, 0.1569], ["Se", "4a", 0.2395, 0.6228, 0.9497], ["Se", "4a", 0.2435, 0.8651, 0.8513], ["Se", "4a", 0.2442, 0.6418, 0.3559]]}}, "measured": ["Measured at an unlisted temperature: a = 7.905 Å, b = 12.766 Å and c = 18.474 Å (Morris et al., Chemistry of Materials, 2013; COD 4001811). The relaxed volume is 12.1% larger. In the measured cell, the relaxed fractional coordinates put every atom within 0.26 Å of its measured place."], "notes_on_the_results": {"notes": ["Relaxed Cs₂MgSn₃Se₈: space group P2_12_12_1, 56 atoms in the primitive cell, 37.33 Å³ per atom, 4.06 g/cm³", "Neighbours: Cs1 has 10 Se at 3.81 to 4.55 Å [1 more Se at 4.88 Å]. Cs2 has 9 Se at 3.79 to 4.33 Å. Mg has 4 Se (2 at 2.62 and 2 at 2.65 Å) [MgSe₄ tetrahedron, angles 98 to 117°]. Sn1, Sn2 and Sn3 have 4 Se at 2.57 to 2.71 Å [SnSe₄ tetrahedron, angles 96 to 117°]. Se1 and Se6 have 2 Sn at 2.66 to 2.71 Å (84 to 99° apart) and 3 Cs at 3.79 to 4.31 Å. Se2 and Se8 have 2 Sn at 2.65 to 2.70 Å (84 to 97° apart) and 2 Cs at 3.96 to 4.30 Å. Se3 and Se4 have 1 Sn at 2.57 Å, 1 Mg at 2.65 Å and 3 Cs at 3.83 to 4.55 Å. Se5 has 1 Sn at 2.58 Å, 1 Mg at 2.62 Å and 1 Cs at 3.81 Å. Se7 has 1 Sn at 2.59 Å, 1 Mg at 2.62 Å and 2 Cs at 3.81 and 3.87 Å. The shortest Sn–Sn distance is 3.58 Å and Mg–Sn 3.93 Å.", "Formation energy: −0.777 eV per atom, from bcc Cs (space group Im-3m), hcp Mg (space group P6_3/mmc), grey Sn (space group Fd-3m) and trigonal Se (space group P3_121).", "Magnetism: no moments survive from a start with parallel spins.", "Band gap (vdW-DF2): 0.83 eV, direct, at Γ."]}, "run_times": {"this_calculation": ["The learned potential PET-MAD, first guess at the structure, which DFT may not use (56 atoms): 27 s on 4 vCPUs (AMD EPYC).", "VASP, vdW-DF2 single point (56 atoms, 4 k-points, spin-polarised, light settings): 28 min on 32 vCPUs (Intel Xeon).", "The learned potential PET-OMat, finite-difference Hessian to precondition DFT's relaxation, 2 runs (56 atoms): 19 to 20 s each on 4 vCPUs (AMD EPYC).", "VASP, vdW-DF2 relaxation, 2 runs (56 atoms): 65 min (12 k-points, 3 steps) and 2.2 h (6 k-points, 10 steps) on 32 vCPUs (AMD EPYC).", "VASP, vdW-DF2 single point with band energies (56 atoms, 12 k-points, bands at 43 k-points): 2.3 h on 32 vCPUs (AMD EPYC).", "Together these used 194 vCPU-hours."]}}